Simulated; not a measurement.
{"formula": "C15H19AuClN3O", "space_group": "P2_1", "property": "electric field gradients and quadrupole couplings", "method": {"name": "r²SCAN+rVV10", "program": "dft", "known_error": "These runs use's own PAW data, which differ from the ground state's."}, "notes": ["The gradients are for atoms at rest. Vzz is the tensor's principal value of largest size. A coupling is the size of eQVzz/h, for the isotope's tabulated quadrupole moment Q (Stone, IAEA, INDC(NDS)-0833, 2021). A site's number counts its element's sites in the structure's order.", "Spin–orbit coupling is left out, which can move the gradients at and beside Au. In our tests it moved some heavy elements' by next to nothing, and Bi's in Bi₂Se₃ by over half.", "Our tests had no ²H, and no ¹⁴N in a molecule. Where water or a CH₃, NH₃ or NH₄ group turns, a measured coupling is an average, and can be far smaller.", "The remaining notes are on the crystal's structure and ground state.", "In a crystal of molecules, the gap in r²SCAN+rVV10 was typically 35 to 45% narrower than by G₀W₀ in our tests."], "structure": {"cell": {"a": 9.442, "b": 8.702, "c": 9.603, "beta": 93.91}, "sites": [["N", "2a", 0.0458, 0, 0.2066], ["N", "2a", 0.058, 0.1512, 0.1719], ["N", "2a", 0.2675, 0.0631, 0.1758], ["H", "2a", 0.0113, 0.6536, 0.2785], ["H", "2a", 0.0641, 0.8194, 0.9301], ["H", "2a", 0.0424, 0.0786, 0.8885], ["H", "2a", 0.0997, 0.0678, 0.5065], ["H", "2a", 0.159, 0.6787, 0.8432], ["H", "2a", 0.1484, 0.2171, 0.8095], ["H", "2a", 0.1628, 0.4301, 0.5838], ["H", "2a", 0.2085, 0.8323, 0.2289], ["H", "2a", 0.2597, 0.9599, 0.5206], ["H", "2a", 0.225, 0.5892, 0.3842], ["H", "2a", 0.2574, 0.1519, 0.5812], ["H", "2a", 0.2828, 0.9209, 0.9104], ["H", "2a", 0.3323, 0.4072, 0.7925], ["H", "2a", 0.3609, 0.8629, 0.7567], ["H", "2a", 0.3693, 0.057, 0.8097], ["H", "2a", 0.3837, 0.2186, 0.394], ["H", "2a", 0.4345, 0.9367, 0.1063], ["H", "2a", 0.4446, 0.1362, 0.0823], ["H", "2a", 0.4521, 0.7344, 0.3957], ["Au", "2a", 0.2625, 0.4014, 0.1163], ["C", "2a", 0.0662, 0.8523, 0.7053], ["C", "2a", 0.064, 0.7506, 0.835], ["C", "2a", 0.0802, 0.117, 0.789], ["C", "2a", 0.1638, 0.9911, 0.7168], ["C", "2a", 0.1758, 0.9493, 0.2085], ["C", "2a", 0.1964, 0.0455, 0.5717], ["C", "2a", 0.1916, 0.1945, 0.1538], ["C", "2a", 0.2626, 0.4918, 0.5887], ["C", "2a", 0.3016, 0.9551, 0.804], ["C", "2a", 0.2972, 0.5831, 0.4768], ["C", "2a", 0.3576, 0.4793, 0.7052], ["C", "2a", 0.4188, 0.0472, 0.1566], ["C", "2a", 0.4245, 0.6638, 0.4831], ["C", "2a", 0.482, 0.1537, 0.3988], ["C", "2a", 0.4859, 0.5596, 0.712], ["O", "2a", 0.01, 0.3226, 0.3975], ["Cl", "2a", 0.3452, 0.645, 0.0828]], "relaxed_in": "r²SCAN+rVV10", "starting_structure": "a measured one from the Crystallography Open Database"}, "values": {"sites": {"N1": {"Vzz_1e21_V_per_m2": -9.29, "asymmetry": 0.66, "isotope": "14N", "quadrupole_coupling_size_MHz": 4.59, "highest_NQR_line_MHz": 4.2}, "N2": {"Vzz_1e21_V_per_m2": -6.24, "asymmetry": 0.7, "isotope": "14N", "quadrupole_coupling_size_MHz": 3.08, "highest_NQR_line_MHz": 2.85}, "N3": {"Vzz_1e21_V_per_m2": -4.38, "asymmetry": 0.11, "isotope": "14N", "quadrupole_coupling_size_MHz": 2.17, "highest_NQR_line_MHz": 1.68}, "H1": {"Vzz_1e21_V_per_m2": 2.71, "asymmetry": 0.04, "isotope": "2H", "quadrupole_coupling_size_MHz": 0.187, "highest_NQR_line_MHz": 0.142}, "H2": {"Vzz_1e21_V_per_m2": 2.6, "asymmetry": 0.1, "isotope": "2H", "quadrupole_coupling_size_MHz": 0.179, "highest_NQR_line_MHz": 0.139}, "H3": {"Vzz_1e21_V_per_m2": 2.68, "asymmetry": 0.04, "isotope": "2H", "quadrupole_coupling_size_MHz": 0.185, "highest_NQR_line_MHz": 0.141}, "H4": {"Vzz_1e21_V_per_m2": 2.68, "asymmetry": 0.05, "isotope": "2H", "quadrupole_coupling_size_MHz": 0.185, "highest_NQR_line_MHz": 0.141}, "H5": {"Vzz_1e21_V_per_m2": 2.52, "asymmetry": 0.1, "isotope": "2H", "quadrupole_coupling_size_MHz": 0.174, "highest_NQR_line_MHz": 0.135}, "H6": {"Vzz_1e21_V_per_m2": 2.68, "asymmetry": 0.03, "isotope": "2H", "quadrupole_coupling_size_MHz": 0.185, "highest_NQR_line_MHz": 0.14}, "H7": {"Vzz_1e21_V_per_m2": 2.7, "asymmetry": 0.06, "isotope": "2H", "quadrupole_coupling_size_MHz": 0.187, "highest_NQR_line_MHz": 0.143}, "H8": {"Vzz_1e21_V_per_m2": 2.71, "asymmetry": 0.11, "isotope": "2H", "quadrupole_coupling_size_MHz": 0.187, "highest_NQR_line_MHz": 0.145}, "H9": {"Vzz_1e21_V_per_m2": 2.68, "asymmetry": 0.04, "isotope": "2H", "quadrupole_coupling_size_MHz": 0.185, "highest_NQR_line_MHz": 0.141}, "H10": {"Vzz_1e21_V_per_m2": 2.8, "asymmetry": 0.06, "isotope": "2H", "quadrupole_coupling_size_MHz": 0.194, "highest_NQR_line_MHz": 0.148}, "H11": {"Vzz_1e21_V_per_m2": 2.71, "asymmetry": 0.04, "isotope": "2H", "quadrupole_coupling_size_MHz": 0.187, "highest_NQR_line_MHz": 0.142}, "H12": {"Vzz_1e21_V_per_m2": 2.72, "asymmetry": 0.04, "isotope": "2H", "quadrupole_coupling_size_MHz": 0.188, "highest_NQR_line_MHz": 0.143}, "H13": {"Vzz_1e21_V_per_m2": 2.73, "asymmetry": 0.08, "isotope": "2H", "quadrupole_coupling_size_MHz": 0.189, "highest_NQR_line_MHz": 0.145}, "H14": {"Vzz_1e21_V_per_m2": 2.64, "asymmetry": 0.03, "isotope": "2H", "quadrupole_coupling_size_MHz": 0.182, "highest_NQR_line_MHz": 0.138}, "H15": {"Vzz_1e21_V_per_m2": 2.65, "asymmetry": 0.03, "isotope": "2H", "quadrupole_coupling_size_MHz": 0.183, "highest_NQR_line_MHz": 0.139}, "H16": {"Vzz_1e21_V_per_m2": 2.73, "asymmetry": 0.08, "isotope": "2H", "quadrupole_coupling_size_MHz": 0.189, "highest_NQR_line_MHz": 0.145}, "H17": {"Vzz_1e21_V_per_m2": 2.55, "asymmetry": 0.1, "isotope": "2H", "quadrupole_coupling_size_MHz": 0.176, "highest_NQR_line_MHz": 0.136}, "H18": {"Vzz_1e21_V_per_m2": 2.52, "asymmetry": 0.08, "isotope": "2H", "quadrupole_coupling_size_MHz": 0.174, "highest_NQR_line_MHz": 0.134}, "H19": {"Vzz_1e21_V_per_m2": 2.75, "asymmetry": 0.06, "isotope": "2H", "quadrupole_coupling_size_MHz": 0.19, "highest_NQR_line_MHz": 0.146}, "Au": {"Vzz_1e21_V_per_m2": -66.4, "asymmetry": 0.02, "Vzz_axis": "towards a neighbouring C", "isotope": "197Au", "quadrupole_coupling_size_MHz": 878, "highest_NQR_line_MHz": 439}, "C1": {"Vzz_1e21_V_per_m2": 5.52, "asymmetry": 0.23}, "C2": {"Vzz_1e21_V_per_m2": 3.53, "asymmetry": 0.17}, "C3": {"Vzz_1e21_V_per_m2": 0.9, "asymmetry": 0.25}, "C4": {"Vzz_1e21_V_per_m2": -0.64, "asymmetry": 0.21}, "C5": {"Vzz_1e21_V_per_m2": -2.73, "asymmetry": 0.19}, "C6": {"Vzz_1e21_V_per_m2": 0.91, "asymmetry": 0.59}, "C7": {"Vzz_1e21_V_per_m2": -3.27, "asymmetry": 0.56}, "C8": {"Vzz_1e21_V_per_m2": 3.57, "asymmetry": 0.05}, "C9": {"Vzz_1e21_V_per_m2": 0.76, "asymmetry": 0.36}, "C10": {"Vzz_1e21_V_per_m2": 3.24, "asymmetry": 0.16}, "C11": {"Vzz_1e21_V_per_m2": 2.89, "asymmetry": 0.26}, "C12": {"Vzz_1e21_V_per_m2": 3.94, "asymmetry": 0.27}, "C13": {"Vzz_1e21_V_per_m2": 3.29, "asymmetry": 0.12}, "C14": {"Vzz_1e21_V_per_m2": 2.99, "asymmetry": 0.11}, "C15": {"Vzz_1e21_V_per_m2": 2.61, "asymmetry": 0.66}, "O": {"Vzz_1e21_V_per_m2": -17.8, "asymmetry": 0.44, "isotope": "17O", "quadrupole_coupling_size_MHz": 11.0, "highest_NQR_line_MHz": 3.2}, "Cl": {"Vzz_1e21_V_per_m2": 15.0, "asymmetry": 0.07, "isotope": "35Cl", "quadrupole_coupling_size_MHz": 29.7, "highest_NQR_line_MHz": 14.9}}}, "ground_state": {"method": "r²SCAN+rVV10", "program": "dft", "energy_above_hull_meV_per_atom": 201, "magnetic_order": "none"}, "notes_on_the_results": {"notes": ["Among the atoms of Au, Vzz lies along 2 different directions.", "By Löwdin's projections in the DFT code, Au's d orbitals hold 9.58 electrons, and dxy + dx²−y² − (dxz + dyz)/2 − dz² is +0.35, with z along the axis of Vzz. These counts move charge from anions to cations, so they compare only between sites with like neighbours, and to about 0.03 electron. A positive imbalance makes Vzz more positive, but uneven p orbitals, which aren't counted, often outweigh it.", "The gradient at Au is less sure than the known error says. Those of linear gold(I) were 11 to 38% too small, and those of square-planar gold(III) up to 1.9 mm/s off, most of all where the measured one is near zero."]}, "run_times": {"this_property": ["r²SCAN+rVV10 single point with electric field gradients (80 atoms, 54 k-points): 2.8 min on 4 vCPUs (Intel Xeon).", "r²SCAN+rVV10 single point (80 atoms, 54 k-points): 84 s on 16 vCPUs (Intel Xeon).", "Together these used 34 vCPU-minutes."]}}